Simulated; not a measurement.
{"series": "XPS lines: Interstitial O, in a stack of amorphous HfO₂ and amorphous SiO₂ between TiN(001) electrodes with 1.7 more O per nm², by its depth", "what_changes": "its depth. The atom with the hole differs too, as each member says", "about": "These values are gathered from the members' own records, and the series may have further members that aren't given here. A pair of members is compared in the methods that have both. The methods disagree on it if two put it in opposite orders, each by more than any stated margin, and it's otherwise too close to tell if one is within that margin. Signs are counted likewise. A percentage is null where the mean size is within the margin. Agreement between methods doesn't show that they're right.", "quantities": [{"quantity": "the added atom's O 1s binding energy from the Fermi level, in eV", "methods_and_checks": ["XPS binding energies by ΔSCF in VASP 6.6.1, with plane waves to 420 eV and PAW potentials, in the meta-GGA r²SCAN, the meta-GGA LAK and the GGA PBEsol, each self-consistent. A binding energy is the total energy with one core electron taken from one atom, less the ground state's, with the atoms held. The valence electrons relax about the hole. The hole is spherical and has no spin, and the other core electrons are frozen, so there are no multiplets, spin–orbit splittings, satellites or widths. The structures were relaxed beforehand in our DFT code's r²SCAN. The runs have the one k-point (¼, ¼, 0), 0.2 eV of Gaussian smearing and no spin. The electron goes to the Fermi level, so the cell stays neutral. The hole's periodic images are removed by this study's own model of a Gaussian charge between grounded plates, with the oxide's calculated optical permittivity. The metal's electrons screen the hole, partly on its own atom, whose gain is counted in the bands within about 1 eV of the Fermi level. Holes are made only in the metal and within about 5.5 Å of it, since in so small a cell a further one and its images can pull the oxide's conduction band down to the Fermi level. The defect has the lowest form that a search found near its site, from starts that were built by rule or proposed by learned potentials. It's named as it was built, and its bonds show what it became. Only a few of the added and near atoms have a hole. Most near ones were picked for a bond to an added atom or for the largest change of their potential in our DFT code, so they aren't typical. The Fermi level sets its charge. Its own images are removed by that model too, with the static permittivity and a charge that is fitted to the far atoms' levels. Each binding energy is calculated as a difference from the same line in a gas, and put on an absolute scale by the measured O 1s at 539.9 eV in H₂O (as given in Huang, J. Chem. Theory Comput., 20, 7990, 2024). A shift uses no measured value. Against measurements, this study's HSE06 values (r²SCAN's at metals) were off on average by 0.32 eV (28.4%) in 55 shifts of atoms at interfaces or defects (with the right sign in 50 of the 51 of 0.3 eV or more), 0.33 eV (12.1%) in 16 shifts between layers (with the right sign in 16 of the 16 of 0.3 eV or more) and 0.42 eV (42% of a typical shift of 1 eV) in 38 lines counted from another element's or from a metal's Fermi level. Our marks are 25% with nine right signs in ten for each of the first two groups, and 0.5 eV for the third. By those, the first misses. Without GeO₂'s values, whose miss led us to change Ge's PAW file, the first group was 0.29 eV (26.6%) off, and the first misses. 49 more measured values have no calculated one. A measured peak's assignment to a bonding is itself often inferred, and some were measured on another shell, as Ga's and Ge's 3d. Of the shifts in the first two groups, O's 12 were 0.50 eV (32.1%) off. As a test of the frozen core, HSE06's shifts between gas molecules were set against all-electron ΔSCF in PySCF: O 1s was, on average over 15 shifts, 0.02 eV (1%) off. Each value is one atom's, in one small model, and atoms of one bonding differ by a few tenths of an eV in a glass. The core is frozen but for the hole."], "members": [{"member": "interstitial O, 3.2 Å into the electrode from the electrode's outer plane at interface 1: O312, added, with bonds to four Ti", "r²SCAN": 530.55, "LAK": 530.37, "PBEsol": 530.8}, {"member": "interstitial O, 2.0 Å into the amorphous HfO₂ from the electrode's outer plane at interface 1: O312, added, with bonds to two Hf and one Ti", "note": "With the defect, O175 lies 2.4 Å from its own site in the clean stack; the added O312 has taken the site of O175; 16 bonds beyond the defect's own atoms have formed or broken, so the changes include a rearrangement of the stack.", "r²SCAN": 530.59, "LAK": 530.63, "PBEsol": 530.61}, {"member": "interstitial O, 2.0 Å into the amorphous SiO₂ from the electrode's outer plane at interface 2: O312, added, with bonds to one Si and one Ti", "r²SCAN": 529.6, "LAK": 529.6, "PBEsol": 529.74}], "agreement": {"margin": 0.1, "all methods": {"on_each_member's_sign": {"agree": 3, "disagree": 0}, "on_each_pair's_order": {"agree": 2, "disagree": 1}}, "LAK against r²SCAN": {"on_each_member's_sign": {"agree": 3, "disagree": 0}, "on_each_pair's_order": {"agree": 2, "disagree": 0, "too_close_to_tell": 1}, "mean_difference": -0.0467, "mean_absolute_difference_as_percent_of_the_mean_size": 0.0, "mean_absolute_difference_in_changes_between_members_as_percent_of_their_mean_size": 22.2}, "PBEsol against r²SCAN": {"on_each_member's_sign": {"agree": 3, "disagree": 0}, "on_each_pair's_order": {"agree": 2, "disagree": 0, "too_close_to_tell": 1}, "mean_difference": 0.137, "mean_absolute_difference_as_percent_of_the_mean_size": 0.0, "mean_absolute_difference_in_changes_between_members_as_percent_of_their_mean_size": 23.2}}}, {"quantity": "the change that the defect makes in an atom's Ti 2p binding energy, in eV", "methods_and_checks": ["XPS binding energies by ΔSCF in VASP 6.6.1, with plane waves to 420 eV and PAW potentials, in the meta-GGA r²SCAN, the meta-GGA LAK and the GGA PBEsol, each self-consistent. A binding energy is the total energy with one core electron taken from one atom, less the ground state's, with the atoms held. The valence electrons relax about the hole. The hole is spherical and has no spin, and the other core electrons are frozen, so there are no multiplets, spin–orbit splittings, satellites or widths. The structures were relaxed beforehand in our DFT code's r²SCAN. The runs have the one k-point (¼, ¼, 0), 0.2 eV of Gaussian smearing and no spin. The electron goes to the Fermi level, so the cell stays neutral. The hole's periodic images are removed by this study's own model of a Gaussian charge between grounded plates, with the oxide's calculated optical permittivity. The metal's electrons screen the hole, partly on its own atom, whose gain is counted in the bands within about 1 eV of the Fermi level. Holes are made only in the metal and within about 5.5 Å of it, since in so small a cell a further one and its images can pull the oxide's conduction band down to the Fermi level. The defect has the lowest form that a search found near its site, from starts that were built by rule or proposed by learned potentials. It's named as it was built, and its bonds show what it became. Only a few of the added and near atoms have a hole. Most near ones were picked for a bond to an added atom or for the largest change of their potential in our DFT code, so they aren't typical. The Fermi level sets its charge. Its own images are removed by that model too, with the static permittivity and a charge that is fitted to the far atoms' levels. Each binding energy is calculated as a difference from the same line in a gas, and put on an absolute scale by the measured Ti 2p₃/₂ at 465.4 eV in TiCl₄ (as given in Kahk, Faraday Discuss., 236, 364, 2022). A shift uses no measured value. Against measurements, this study's HSE06 values (r²SCAN's at metals) were off on average by 0.32 eV (28.4%) in 55 shifts of atoms at interfaces or defects (with the right sign in 50 of the 51 of 0.3 eV or more), 0.33 eV (12.1%) in 16 shifts between layers (with the right sign in 16 of the 16 of 0.3 eV or more) and 0.42 eV (42% of a typical shift of 1 eV) in 38 lines counted from another element's or from a metal's Fermi level. Our marks are 25% with nine right signs in ten for each of the first two groups, and 0.5 eV for the third. By those, the first misses. Without GeO₂'s values, whose miss led us to change Ge's PAW file, the first group was 0.29 eV (26.6%) off, and the first misses. 49 more measured values have no calculated one. A measured peak's assignment to a bonding is itself often inferred, and some were measured on another shell, as Ga's and Ge's 3d. As a test of the frozen core, HSE06's shifts between gas molecules were set against all-electron ΔSCF in PySCF: Ti 2p was, in one shift, 0.29 eV (7%) too large. Each value is one atom's, in one small model, and atoms of one bonding differ by a few tenths of an eV in a glass. The core is frozen but for the hole."], "members": [{"member": "interstitial O, 3.2 Å into the electrode from the electrode's outer plane at interface 1: Ti87, bonded to the added O, with bonds to six N and one O", "r²SCAN": 0.28, "LAK": 0.27, "PBEsol": 0.28}, {"member": "interstitial O, 2.0 Å into the amorphous HfO₂ from the electrode's outer plane at interface 1: Ti129, bonded to the added O, with bonds to five N and one O", "note": "With the defect, O175 lies 2.4 Å from its own site in the clean stack; the added O312 has taken the site of O175; 16 bonds beyond the defect's own atoms have formed or broken, so the changes include a rearrangement of the stack.", "r²SCAN": 0.52, "LAK": 0.56, "PBEsol": 0.44}, {"member": "interstitial O, 2.0 Å into the amorphous SiO₂ from the electrode's outer plane at interface 2: Ti15, bonded to the added O, with bonds to five N and one O", "r²SCAN": 0.6, "LAK": 0.61, "PBEsol": 0.53}], "agreement": {"margin": 0.1, "all methods": {"on_each_member's_sign": {"agree": 3, "disagree": 0}, "on_each_pair's_order": {"agree": 2, "disagree": 0, "too_close_to_tell": 1}}, "LAK against r²SCAN": {"on_each_member's_sign": {"agree": 3, "disagree": 0}, "on_each_pair's_order": {"agree": 2, "disagree": 0, "too_close_to_tell": 1}, "mean_difference": 0.0133, "mean_absolute_difference_as_percent_of_the_mean_size": 4.3, "mean_absolute_difference_in_changes_between_members_as_percent_of_their_mean_size": 15.6}, "PBEsol against r²SCAN": {"on_each_member's_sign": {"agree": 3, "disagree": 0}, "on_each_pair's_order": {"agree": 2, "disagree": 0, "too_close_to_tell": 1}, "mean_difference": -0.05, "mean_absolute_difference_as_percent_of_the_mean_size": 10.7, "mean_absolute_difference_in_changes_between_members_as_percent_of_their_mean_size": 25.0}}}]}